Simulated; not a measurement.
{"material": "Cmc2₁ Si₂N₂O(100) on monolayer WS₂", "what": "A dielectric film's permittivity, and the inverse capacitance of its ideal interface, calculated in r²SCAN+rVV10", "check_against_measurements": "The interface capacitance from this method failed its check against measurements, so it is only an ideal, abrupt interface's and shouldn't be taken for a real device's. On six measured capacitors it did worse than guessing, being about 60 m²/F too low for two of amorphous Al₂O₃, for which sapphire stood in, and from 7 too low to 9 too high for the others. The permittivities were far better than guessing, but also missed the bars that were set beforehand: the static one through a few crystals with soft modes, and the electronic one narrowly.", "cell": {"method": "Both lattices are from r²SCAN+rVV10 in VASP, and the channel is strained to fit the film. This is the pair's smallest fit, whose faces needn't be those that would grow. The learned potential PET-MAD, with D3's dispersion, relaxed 32 placings and chose the endings and how the two lie, on a thicker channel that was then cut to one layer. r²SCAN+rVV10 in our DFT code then relaxed the stack to 0.01 eV/Å, within any symmetry that it nearly had, and with the channel's furthest plane of atoms held where that potential left it. The DFT runs have no spin. It wasn't searched for unstable modes, and nothing tests whether the two would react.", "film": {"bulk_lattice_lengths_A": [8.874, 5.489, 4.849], "atoms": 100, "thickness_between_outer_atoms_A": 22.3, "plane_at_the_interface_before_relaxing": "2 O"}, "channel": {"bulk_lattice_lengths_A": [3.167, 3.167, 12.419], "atoms": 18, "thickness_between_outer_atoms_A": 3.1, "plane_at_the_interface_before_relaxing": "6 S", "strain_in_the_plane": "+2.1% and +0.1%"}, "shortest_distance_across": "2.90 Å, from the channel's S to the film's O"}, "warnings": ["The film meets the channel with a bare cut of its crystal, whose atoms lack neighbours. A real, passivated face may lie further off, and each Å of vacuum adds 11.3 m²/F."], "with_frozen_ions": {"method": "r²SCAN+rVV10, with electrons and then holes drawn in by a charged sheet over the film. The ions are frozen.", "program": "our DFT code", "no_value": "The gate changed the filling of the film's own levels by more than our limit, which is 2% of the added carriers, with both electrons and holes. That says nothing of a real stack's leakage, since this functional's gaps are too narrow and the levels may belong to the film's cut faces."}, "bulk_crystal": {"method": "The dielectric response of the film's bulk crystal in r²SCAN+rVV10, along the film's normal, at 0 K and in a fixed cell", "program": "our DFT code", "known_error": "Against measurements, the electronic value was 5% too high on average (41 crystals). The static one was a median of 5% off (43), but up to 60% too high where a mode is soft, and over three times too high in rutile.", "pressure_at_this_lattice_GPa": -0.4, "static_permittivity": 5.38, "electronic_permittivity": 3.03}, "structure": {"about": "As relaxed above. The first 100 atoms are the film's.", "cell_in_the_plane_A": [[0.0, 5.489], [-9.698, 0.0]], "symbols": "O Si Si N N N N Si Si O O Si Si N N N N Si Si O O Si Si N N N N Si Si O O Si Si N N N N Si Si O O Si Si N N N N Si Si O O Si Si N N N N Si Si O O Si Si N N N N Si Si O O Si Si N N N N Si Si O O Si Si N N N N Si Si O O Si Si N N N N Si Si O S W S S W S S W S S W S S W S S W S", "positions_A": "-4.53 1.53 33.80; -9.66 1.86 32.35; -2.47 3.48 31.82; -1.65 2.06 31.77; -4.11 3.44 31.77; -4.12 0.72 31.14; -1.66 4.83 31.29; -2.45 0.83 30.87; -9.68 4.70 30.86; -4.65 4.27 29.30; -2.13 1.11 29.29; -0.02 4.62 27.73; -2.44 0.79 27.73; -1.69 4.76 27.36; -4.12 0.65 27.38; -4.12 3.39 26.79; -1.69 2.02 26.78; -2.44 3.53 26.42; -0.02 1.87 26.43; -4.61 1.52 24.86; -2.18 3.88 24.86; -0.02 1.87 23.30; -2.45 3.53 23.29; -1.70 2.01 22.94; -4.12 3.38 22.94; -4.12 0.64 22.35; -1.70 4.76 22.35; -2.45 0.78 21.99; -0.02 4.61 22.00; -4.61 4.26 20.43; -2.18 1.13 20.42; -0.02 4.60 18.87; -2.44 0.78 18.86; -1.69 4.75 18.50; -4.12 0.63 18.51; -4.12 3.37 17.93; -1.69 2.00 17.90; -2.45 3.52 17.56; -0.01 1.86 17.56; -4.55 1.53 16.00; -2.23 3.88 15.99; -0.03 1.79 14.43; -2.41 3.43 14.44; -1.70 1.91 14.18; -4.09 3.29 14.00; -4.08 0.58 13.52; -1.69 4.68 13.50; -2.39 0.78 12.98; -0.05 4.62 13.37; -2.07 1.15 11.54; -9.38 1.53 33.80; -4.81 1.86 32.35; -7.32 3.48 31.82; -6.50 2.06 31.77; -8.96 3.44 31.77; -8.97 0.72 31.14; -6.51 4.83 31.29; -7.30 0.83 30.87; -4.84 4.70 30.86; -9.50 4.27 29.30; -6.98 1.11 29.29; -4.87 4.62 27.73; -7.29 0.79 27.73; -6.54 4.76 27.36; -8.96 0.65 27.38; -8.97 3.39 26.79; -6.54 2.02 26.78; -7.29 3.53 26.42; -4.87 1.87 26.43; -9.46 1.52 24.86; -7.03 3.88 24.86; -4.87 1.87 23.30; -7.29 3.53 23.29; -6.55 2.01 22.94; -8.97 3.38 22.94; -8.97 0.64 22.35; -6.55 4.76 22.35; -7.29 0.78 21.99; -4.87 4.61 21.99; -9.46 4.26 20.43; -7.03 1.13 20.42; -4.87 4.60 18.87; -7.29 0.78 18.86; -6.54 4.75 18.50; -8.97 0.63 18.51; -8.97 3.37 17.93; -6.54 2.00 17.90; -7.30 3.52 17.55; -4.86 1.86 17.56; -9.39 1.54 16.00; -7.09 3.87 15.98; -4.88 1.80 14.43; -7.28 3.43 14.43; -6.55 1.91 14.17; -8.94 3.29 13.99; -8.93 0.57 13.52; -6.54 4.68 13.50; -7.25 0.78 12.97; -4.90 4.63 13.44; -6.96 1.15 11.53; -6.16 5.26 6.00; -7.78 4.35 7.56; -6.14 5.25 9.10; -9.39 5.27 6.01; -1.31 4.35 7.56; -9.39 5.26 9.12; -7.78 2.52 6.01; -9.39 1.61 7.57; -7.78 2.53 9.11; -2.92 5.26 6.00; -4.54 4.34 7.54; -2.94 5.25 9.10; -1.31 2.51 6.01; -2.93 1.60 7.56; -1.31 2.53 9.11; -4.54 2.50 6.00; -6.16 1.60 7.57; -4.54 2.52 9.11"}, "run_times": ["structure search with the learned potential PET-MAD and D3 (136 atoms): 343 s on 16 vCPUs (AMD EPYC).", "r²SCAN+rVV10 relaxation of the stack in our DFT code (118 atoms): 588 s on 16 vCPUs (AMD EPYC).", "r²SCAN+rVV10 gating of the stack with frozen ions in our DFT code, 2 runs (118 atoms): 424 to 438 s each on 16 vCPUs (AMD EPYC).", "r²SCAN+rVV10 dielectric response of the bulk crystal in our DFT code (10 atoms): 39 s on 16 vCPUs (AMD EPYC)."]}